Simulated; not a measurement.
{"formula": "ZnInSbF6", "space_group": "P3", "property": "one free layer's structure and bands, and the energy to peel it off the crystal", "method": {"name": "r²SCAN+rVV10", "program": "dft", "known_error": "In our tests its exfoliation energies lay within the wide scatter of measurements for three crystals and 35% under the one measurement for a fourth, the gaps of 11 monolayers were on average a fifth narrower than tunnelling spectra give on a substrate (which itself narrows them), and the ionisation energies of three dichalcogenides were within 0.15 eV of the usual values on a substrate, so that with the narrow gaps their affinities came out 0.4 to 0.6 eV too large, while wide-gap BN's ionisation energy was 1.5 eV too small."}, "notes": ["A layer's two faces differ, and the crystal's layers all point one way, so the free layer's energy includes that of the field across it, which the crystal lacks.", "The layer is polar, so its ionisation energies and affinities are for its lower face and then its upper one, by the heights in its structure.", "The layer's values leave out spin–orbit coupling, which can narrow a gap by several tenths of an eV, and move its edges, where they have Sb states.", "The layer was relaxed with about 14 Å of vacuum between its images, keeping its symmetry, and wasn't tested for distortions or unstable vibrations. Its cell is converged to about 0.3% by its stress, with any steps made between relaxations in fixed cells.", "The space group and the ground state are the bulk crystal's, as are the sizes of the errors in the later notes, though their warnings about the method hold for the layer too.", "The remaining notes are on the crystal's structure and ground state.", "The gap of a halide in r²SCAN+rVV10 is typically 25 to 35% too narrow, by our tests.", "With spin–orbit coupling a gap in r²SCAN+rVV10 is usually too narrow, so it needn't be nearer the real one than the gap without."], "caution": "Some of these results are doubtful; see the notes after them.", "values": {"exfoliation_energy_meV_per_Å2": 14.2, "exfoliation_energy_meV_per_atom": 45, "exfoliation_energy_without_relaxing_the_layer_meV_per_Å2": 26.4, "layer_band_gap_eV": 3.95, "layer_gap_is_direct": null, "layer_least_direct_gap_eV": 3.98, "layer_least_direct_gap_at": "M", "layer_ionisation_energy_eV": [7.43, 6.19], "layer_electron_affinity_eV": [3.48, 2.24], "layer_step_in_vacuum_level_eV": 1.24, "layer_magnetic_order": "none", "layer_thickness_between_outermost_nuclei_Å": 3.59, "layer_strain_when_freed_percent": -1.1, "layer_spacing_in_the_crystal_Å": 5.09, "shortest_contact_between_layers_Å": 2.91}, "structure": {"free_layer": {"layer_group_in_its_standard_setting": "p3", "cell": {"a": 5.677, "b": 5.677, "gamma": 120.0}, "columns": ["element", "x", "y", "height_Å"], "atoms": [["Zn", 0.0, 0.0, -0.813], ["In", 0.6667, 0.3333, 1.793], ["Sb", 0.3333, 0.6667, -0.566], ["F", 0.1115, 0.3584, -1.793], ["F", 0.2469, 0.8885, -1.793], ["F", 0.6416, 0.7531, -1.793], ["F", 0.332, 0.2514, 0.26], ["F", 0.7486, 0.0806, 0.26], ["F", 0.9194, 0.668, 0.26]], "relaxed_in": "r²SCAN+rVV10"}, "bulk_crystal": {"cell": {"a": 5.741, "c": 5.088}, "sites": [["Zn", "1a", 0, 0, 0], ["In", "1b", "1/3", "2/3", 0.5223], ["Sb", "1c", "2/3", "1/3", 0.0542], ["F", "3d", 0.0691, 0.3302, 0.19], ["F", "3d", 0.3623, 0.2348, 0.794]], "relaxed_in": "r²SCAN+rVV10", "starting_structure": "a calculated one from the Alexandria database"}}, "ground_state": {"method": "r²SCAN+rVV10", "program": "dft", "energy_above_hull_meV_per_atom": 199, "magnetic_order": "none"}, "notes_on_the_results": {"notes": ["The layer's gap comes out indirect, with its valence top at K and its conduction bottom at M, but by under 0.1 eV, too little for the method to settle.", "The layer's gap in HSE06 isn't given, since that is set up only for a layer with a gap of its own whose two faces' vacuum levels differ by under 0.5 eV.", "In the DFT code's r²SCAN+rVV10, with no dipole correction, the layer's gap is 3.85 eV with spin–orbit coupling and 3.92 eV without. Without the dipole correction, the field of the layer's images can move both these results, so neither can be set against the 3.95 eV that it has with that correction.", "The gap with spin–orbit coupling isn't given as a value, since its run lacks a dipole correction.", "The shortest contact between the crystal's layers is In–F, which may be partly a chemical bond, unlike those in the van der Waals crystals of our tests."]}, "run_times": {"this_property": ["r²SCAN+rVV10 single point, 11 runs (9 atoms): from 6 s to 14 s (both of those: 96 k-points) on 4 vCPUs (AMD EPYC), summing to 1.9 min.", "r²SCAN+rVV10 relaxation in a fixed cell, 3 runs (9 atoms, 16 k-points, cell with vacuum): from 17 s (6 steps) to 22 s (9 steps) on 4 vCPUs (AMD EPYC), summing to 57 s.", "r²SCAN+rVV10 single point with band energies, 2 runs (9 atoms, 16 k-points, bands at 40 k-points, cell with vacuum): 7 to 9 s each on 16 vCPUs (AMD EPYC).", "r²SCAN+rVV10 single point with band energies, 2 runs (9 atoms, 16 k-points, bands at 30 k-points, cell with vacuum): 20 to 21 s each on 4 vCPUs (AMD EPYC).", "r²SCAN+rVV10+SOC single point with band energies (9 atoms, 12 k-points, bands at 9 k-points, cell with vacuum): 11 s on 16 vCPUs (AMD EPYC).", "Together these used 21 vCPU-minutes."]}}